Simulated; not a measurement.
{"formula": "Bi3InO6", "space_group": "R-3", "property": "point defect", "of": {"defect": "In on Bi's site"}, "method": {"name": "HSE06 supercell at one k-point, with the atoms held where r²SCAN left them after a search in PBEsol, and corrected for its size", "program": "VASP 6.6.1, with our DFT code for the band gap and the permittivities, and pydefect 0.10.1 for the correction", "known_error": "This sort of defect wasn't checked systematically, but donors' levels deeper than 0.1 eV were 0.3 eV from measured ones on average, and anion vacancies' 0.5 eV."}, "notes": ["Charges from 0 to −2 were calculated, in a supercell of 60 atoms whose images lie 10.3 Å apart. There, at one mean-value k-point, away from Γ, VASP relaxed ten defect structures with PBEsol, and then, with r²SCAN, the best at each charge that the defect held. A relaxation stops, often at its first step in the second functional, once it is predicted to gain under 4 meV more in the first or 8 meV in the second, and that gain is counted. One that runs out of steps may have up to 50 meV left. The size correction (after Kumagai and Oba) uses a static permittivity of 15 to 28 by axis.", "Only the nearest neighbours are listed, so longer bonds may be left out.", "In such a compound of Bi, HSE06's gap may be too wide as well as too narrow, and the levels' depths err with it.", "The remaining notes are on the crystal's structure and ground state.", "With spin–orbit coupling a gap in r²SCAN is usually too narrow, so it needn't be nearer the real one than the gap without."], "caution": "Some of these results are doubtful; see the notes after them.", "structure": {"cell": {"a": 10.327, "c": 10.749}, "sites": [["Bi", "18f", 0.05, 0.2571, 0.2031], ["In", "3a", 0, 0, 0], ["In", "3b", 0, 0, 0.5], ["O", "18f", 0.0202, 0.1725, 0.8715], ["O", "18f", 0.0562, 0.2017, 0.3936]], "relaxed_in": "r²SCAN", "starting_structure": "a calculated one from the Alexandria database"}, "values": {"host_band_gap_eV": 3.38, "stable_charges": null, "transition_levels": [{"charges": "0/-2", "above_valence_band_eV": null, "below_conduction_band_eV": null}]}, "ground_state": {"method": "r²SCAN", "program": "our DFT code", "energy_above_hull_meV_per_atom": 59, "magnetic_order": "none"}, "notes_on_the_results": {"notes": ["VASP then ran HSE06 on four of the defect's structures and on the perfect cell, with the atoms held. Those are the states that were stable in r²SCAN or might become so, and the hybrid hasn't tested any other charge. The valence-band top is the perfect cell's highest level, moved by r²SCAN's step from its k-point to the true top, and the gap of 3.4 eV is HSE06's by our DFT code. These values leave out spin–orbit coupling, which narrows the ground state's gap by 0.23 eV.", "The study in r²SCAN has these doubts. At a charge of −2, but for the move of the conduction-band bottom to HSE06's, electrons are bound hardly more deeply than in the perfect crystal, if at all, and may lie on the host. So that charge isn't counted. Whether a charge more negative than 0 is stable isn't known, since that turns on an energy that this method can't give. The hybrid ran only on its structures, so a level beside a charge of −2 isn't settled here either.", "As the Fermi level rises through the gap, the defect's charge seems to go from 0 to −2. (0/−2) isn't settled, and came out 2.92 eV above the valence-band top and 0.47 eV below the conduction-band bottom. It takes more than one electron at once (negative U), and there the charge −1 lies 0.31 eV higher. No positive state was found to be stable in the gap.", "Counting from the valence-band top, the study from r²SCAN's energies, in the same gap, has (0/−2) at 2.90 eV. Not all of that study's levels are settled.", "At a charge of −2, it has 3 O at 2.30 to 2.56 Å, where Bi had 5 O at 2.14 to 2.72 Å (of which 2 O are now 2.97 to 3.22 Å away), and 2 O atoms have moved 0.7 to 0.8 Å away from the defect's site. At a charge of 0, it has 6 O at 2.15 to 2.41 Å, where Bi had 4 O at 2.14 to 2.42 Å.", "No run was made at a positive charge, since the search stops where PBEsol shows no level of the defect's own for more holes, so such a state isn't ruled out.", "The remaining notes are on the crystal's structure and ground state.", "Without spin–orbit coupling, a wide gap in r²SCAN of an oxide of Bi is typically within about 10% of the measured edge of absorption."]}, "run_times": {"this_property": ["Our DFT code, r²SCAN single point (20 atoms, 54 k-points): 14 s on 4 vCPUs (Intel Xeon Platinum 8488C).", "Our DFT code, HSE06 single point with band energies (20 atoms, 54 k-points, bands at 3 k-points): 2.9 min on 16 vCPUs (AMD EPYC).", "Our DFT code, r²SCAN single point with band energies (20 atoms, 81 k-points, bands at 4 k-points): 11 s on 4 vCPUs (Intel Xeon 6975P-C).", "Our DFT code, r²SCAN DFPT Γ-point phonons, permittivity and Born charges with their ground state (20 atoms, 54 k-points, further k-points of its own for the field's response): 74 s on 16 vCPUs (AMD EPYC).", "pydefect, finite-size charge corrections, 31 runs: 2 to 5 s each on 4 vCPUs, summing to 88 s.", "Its runs, timed or not, include those on the perfect crystal, and the semilocal search for the defect's structures."]}}